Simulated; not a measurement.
{"formula": "Y5Al2Bi", "space_group": "I4/mcm", "property": "plasma frequency and Fermi velocity", "method": {"name": "r²SCAN", "program": "The DFT code and BoltzTraP2 26.3.1", "known_error": "In our tests on 28 metals, its plasma frequencies missed the measured ones by 13% in the median and were mostly too high, most of all in the magnets Fe and FeSn, at 1.7 and 2.6 times the measured."}, "notes": ["BoltzTraP2 interpolated the bands from 834 irreducible k-points. The sums over the Fermi surface are at 300 K, without spin–orbit coupling. The plasma frequency is Drude's, unscreened. All electrons are taken to have one mean free path λ, which isn't calculated. Correlations that make electrons heavier are left out."], "values": {"plasma_frequency_eV": 1.9, "rms_fermi_velocity_1e5_m_per_s": 2.3, "resistivity_times_mean_free_path_1e-16_ohm_m2": 33.8, "lowest_plasma_frequency_eV": 1.87, "highest_plasma_frequency_eV": 1.97, "resistivity_times_mean_free_path_along_best_axis_1e-16_ohm_m2": 31.4, "resistivity_times_mean_free_path_along_worst_axis_1e-16_ohm_m2": 35.1}, "structure": {"cell": {"a": 8.25, "c": 13.004}, "sites": [["Y", "4c", 0, 0, 0], ["Y", "16l", 0.1566, 0.6566, 0.1441], ["Al", "8h", 0.3601, 0.8601, 0], ["Bi", "4a", 0, 0, 0.25]], "relaxed_in": "r²SCAN", "starting_structure": "a calculated one from the Alexandria database"}, "ground_state": {"method": "r²SCAN", "program": "dft", "energy_above_hull_meV_per_atom": 4, "magnetic_order": "none"}, "notes_on_the_results": {"notes": ["The plasma frequency is 1.87 eV in the ab plane and 1.97 along c, with a root mean square of 1.90. On their own k-mesh, these sums have 0.72 states per eV and atom at the Fermi level.", "The resistivity times λ is 35.1 × 10⁻¹⁶ Ω m² in the ab plane and 31.4 along c, with a harmonic mean of 33.8."]}, "run_times": {"this_property": ["r²SCAN single point with band energies, 9 runs (16 atoms, 5×5×5 k-mesh): from 12 s (bands at 27 k-points) to 59 s (bands at 834 k-points) on 16 vCPUs (AMD EPYC), summing to 4.5 min.", "BoltzTraP2, band interpolation and Boltzmann transport, 5 runs (16 atoms, 8 bands): from 3 s (27 irreducible k-points) to 7 s (834 irreducible k-points) on 4 vCPUs (AMD EPYC), summing to 20 s.", "Together these used 73 vCPU-minutes."]}}